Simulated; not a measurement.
{"formula": "K6HgSe4", "space_group": "P6_3mc", "property": "band gap under pressure", "method": {"name": "r²SCAN+rVV10, from cells of slightly less and more volume with the shape and atoms relaxed, at 0 K", "program": "dft", "known_error": "In our tests of r²SCAN on nine mostly stiff crystals without moments, the gap's dE/d ln V was on average 1.0 eV from the measured one and its dE/dP 7 meV per GPa, though a soft crystal's error per GPa can be many times that."}, "notes": ["The slopes leave out spin–orbit coupling, which can change them.", "The remaining notes are on the crystal's structure and ground state.", "The gap in r²SCAN+rVV10 is typically 20 to 30% too narrow, by our tests."], "caution": "Some of these results are doubtful; see the notes after them.", "values": {"gap_slope_with_pressure_meV_per_GPa": 4.8, "gap_slope_with_log_volume_eV": -0.1, "least_direct_gap_slope_with_log_volume_eV": -0.1, "hydrostatic_bulk_modulus_GPa": 20.1}, "structure": {"cell": {"a": 10.352, "c": 7.795}, "sites": [["K", "6c", 0.1495, 0.8505, 0], ["K", "6c", 0.4754, 0.5246, 0.3227], ["Hg", "2b", "1/3", "2/3", 0.6974], ["Se", "2b", "1/3", "2/3", 0.0481], ["Se", "6c", 0.1893, 0.8107, 0.5937]], "relaxed_in": "r²SCAN+rVV10", "starting_structure": "a calculated one from the Materials Project"}, "ground_state": {"method": "r²SCAN+rVV10", "program": "dft", "energy_above_hull_meV_per_atom": 0, "band_gap_eV": 1.7, "band_gap_with_spin_orbit_eV": 1.63, "magnetic_order": "none"}, "notes_on_the_results": {"notes": ["With 2% less and more volume (steps of 0.02 in ln V), and the shape and atoms relaxed, the pressure changes by +0.41 and −0.39 GPa, which is a bulk modulus of 20.1 GPa. Each 1% of volume changes a by 0.17% and c by 0.67%.", "The r²SCAN+rVV10 gap changes by +1 meV when squeezed and by −3 meV when stretched, so dE/d ln V is −0.10 eV and dE/dP is 4.8 meV per GPa. The two sides differ, so that slope is rough.", "The gap stays direct, so the least direct gap has nearly the same slope.", "A slope of under 1 eV in the volume is within the method's error, so even its sign is unsure."]}, "run_times": {"this_property": ["r²SCAN+rVV10 relaxation in a fixed cell, 7 runs (22 atoms, 80 k-points): from 17 s (1 step) to 36 s (4 steps) on 16 vCPUs (AMD EPYC), summing to 3.3 min.", "r²SCAN+rVV10 single point with band energies, 3 runs (22 atoms, 3×3×3 k-mesh, bands at 18 k-points): 16 to 19 s each on 16 vCPUs (AMD EPYC), summing to 52 s.", "Together these used 66 vCPU-minutes."]}}